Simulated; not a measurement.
{"formula": "WCo5Ga4", "space_group": "P4/mmm", "property": "magnetocrystalline anisotropy and orbital moments", "method": {"name": "r²SCAN with spin–orbit coupling, in the projected form, by second variation, summed by tetrahedra", "program": "dft", "known_error": "On 20 ferromagnetic metals in our tests, given their measured structures and orders, it had the measured easy direction for 16 and the anisotropy constant within a factor of two for 10, but another order can reverse its sign. r²SCAN has no unique form for spins that can tilt. On 60 random magnets with small cells, in the DFT code but with smearing, older PAW data and coarser k-meshes, the spin–orbit part in its multicollinear form, which we trust less, differed from the projected form's by a median of 21%, and had the other sign for 6. In the projected form, second variation came within 10% of self-consistent runs for 56 of the 58 of those that had both."}, "notes": ["With so heavy an element, second variation can be a third off a self-consistent result.", "The anisotropy is for 0 K, and includes the dipolar energy. We haven't tested the orbital moments against measurements.", "The remaining notes are on the crystal's structure and ground state.", "r²SCAN puts the magnetic metals Cr, Fe and Co too low in energy beside many of their compounds, so one that has been made can seem unstable, most of all where that element is among its competing phases.", "r²SCAN can give a metal moments that are too large, or that the real one lacks, and can choose the wrong order."], "structure": {"cell": {"a": 2.806, "c": 15.276}, "sites": [["W", "1a", 0, 0, 0], ["Co", "1d", 0.5, 0.5, 0.5], ["Co", "2h", 0.5, 0.5, 0.1116], ["Co", "2h", 0.5, 0.5, 0.3077], ["Ga", "2g", 0, 0, 0.2109], ["Ga", "2g", 0, 0, 0.4037]], "relaxed_in": "r²SCAN", "starting_structure": "a calculated one from the Alexandria database"}, "values": {"anisotropy_constant_MJ_per_m3": 0.4, "anisotropy_energy_meV_per_magnetic_atom": 0.066, "easy_axis": "c", "direction_is_clear_of_the_k_point_error": true, "orbital_moments_μB": {"spins along c": {"Co1": 0.024, "Co2": 0.082, "Co3": 0.029}, "spins along a": {"Co1": 0.035, "Co2": 0.082, "Co3": 0.039}}}, "ground_state": {"method": "r²SCAN", "program": "dft", "energy_above_hull_meV_per_atom": 24, "magnetic_order": "ferrimagnetic", "kind_of_order_is_decided_in_this_method": false}, "notes_on_the_results": {"notes": ["In the calculated order, spins are opposed in all of the Co2–Co2 pairs at 2.81 Å and in all of the Co3–Co3 pairs at 2.81 Å. An element's sites are numbered as they come in the structure. The real crystal's pattern can be another.", "Spin–orbit coupling is added to the collinear state by second variation. In r²SCAN the spin moments within atomic spheres are Co1 0.44 and −1.00; Co2 1.35 and −1.39; Co3 0.96 and −0.52 μB. The magnetic atoms are taken to be those of Co1, Co2 and Co3.", "The easy axis is c. Spins at right angles to it, along a, cost 0.066 meV per magnetic atom more, so K = 0.399 MJ/m³, to within about 0.017 from the k-points and how they are summed.", "In meV per magnetic atom, the energy along a less that along c is made of +0.057 from spin–orbit coupling in second variation with smearing, +0.004 from removing the smearing and +0.006 from the dipolar fields between the atoms (without a sample's shape). Half the change in each element's spin–orbit energy is W +0.045, Co +0.007, Ga −0.005. That splits what two elements cause together equally between them, and would add up to the first part if second order were exact.", "Orbital moments are means over a site's atoms, projected on orthogonalised (Löwdin) atomic orbitals, in second variation, and positive where parallel to the atom's spin.", "The dipolar part is summed over the spin density of the run without spin–orbit coupling. It leaves out each atom's field on itself, taking an atom to be all the points that lie nearest to it. With touching spheres as the atoms, it would be +0.005 meV per magnetic atom, in place of +0.006.", "In its projected form, r²SCAN sees the spin density only along the direction that is being tested, so a tilt of the spins away from that direction has no exchange field.", "The finest k-mesh has 1,600 points. The directions' energies are summed on it by tetrahedra, which have no smearing but converge more slowly with the k-mesh. The density, the spin and orbital moments and the elements' shares have a Gaussian smearing of 0.1 eV. The PAW data and the cutoff, of 561 eV, are the defaults of the DFT code."]}, "run_times": {"this_property": ["r²SCAN single point (20 atoms, 200 k-points, spin-polarised): 64 s on 8 vCPUs (Intel Xeon).", "NumPy and SciPy, dipolar sum over the spin density: 16 s on 8 vCPUs (Intel Xeon).", "r²SCAN single point with force-theorem magnetic anisotropy, continued from the converged state, 2 runs (20 atoms, 200 k-points, spin-polarised): 3.3 min and 10 min (1,600-point k-mesh for the non-self-consistent bands) on 8 vCPUs (Intel Xeon).", "Together these used 2.0 vCPU-hours."]}}